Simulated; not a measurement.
{"formula": "ScPtSb", "space_group": "F-43m", "property": "point defect", "of": {"defect": "N on Sb's site"}, "method": {"name": "r²SCAN supercell at one k-point, searched from several starting structures in PBEsol, corrected for its size, and set against HSE06's band edges", "program": "VASP 6.6.1, with our DFT code for the band edges and the permittivity, and pydefect 0.10.1 for the correction", "known_error": "This sort of defect wasn't checked systematically, but donors' levels deeper than 0.1 eV were 0.4 eV from measured ones on average, and anion vacancies' 0.6 eV; formation energies were 0.5 eV off for Schottky and Frenkel pairs, nearly all in halides, and a like calculation of neutral oxygen vacancies was 0.8 eV off."}, "notes": ["This method has missed carriers that trap themselves on low-spin Co in its oxides, so it may miss one on Pt here, and a level near a band edge may in truth be deeper.", "N₂ is taken as no richer than at 1000 K and 1 bar, and all else is at 0 K.", "The remaining notes are on the crystal's structure and ground state.", "With spin–orbit coupling a gap in r²SCAN is usually too narrow, so it needn't be nearer the real one than the gap without."], "caution": "Some of these results are doubtful; see the notes after them.", "values": {"host_band_gap_eV": 0.94, "stable_charges": [0, -1, -2, -3, -4], "further_charges_may_be_stable": true, "transition_levels": [{"charges": "0/-1", "above_valence_band_eV": null, "below_conduction_band_eV": null}, {"charges": "-1/-2", "above_valence_band_eV": 0.27, "below_conduction_band_eV": 0.67}, {"charges": "-2/-3", "above_valence_band_eV": 0.46, "below_conduction_band_eV": 0.48}, {"charges": "-3/-4", "above_valence_band_eV": 0.55, "below_conduction_band_eV": 0.39}], "formation_energy_with_fermi_level_at_valence_band_top_eV": {"0": null, "-1": 5.47, "-2": 5.74, "-3": 6.2, "-4": 6.74}, "formation_energy_with_fermi_level_in_mid_gap_eV": 4.79, "growth_for_these_energies": {"favours_the_defect": "most", "chemical_potentials_from_elements_at_0_K_eV": {"N": -1.51, "Sb": -0.53}, "in_equilibrium_with": ["solid PtSb₂ from the Materials Project", "solid ScN from the Materials Project", "solid ScPt₃ from the Materials Project"]}, "unpaired_electrons": {"-1": 1, "-2": 0, "-3": 1, "-4": 0}}, "structure": {"cell": {"a": 6.352}, "sites": [["Sc", "4a", 0, 0, 0], ["Pt", "4c", 0.25, 0.25, 0.25], ["Sb", "4b", 0.5, 0.5, 0.5]], "relaxed_in": "r²SCAN", "starting_structure": "a calculated one from the Materials Project"}, "ground_state": {"method": "r²SCAN", "program": "our DFT code", "energy_above_hull_meV_per_atom": 0, "magnetic_order": "none"}, "notes_on_the_results": {"notes": ["Charges from +2 to −4 were calculated, in a supercell of 48 atoms whose images lie 11.0 Å apart. There, at one mean-value k-point, away from Γ, VASP relaxed 28 defect structures with PBEsol, and then, with r²SCAN, the best at each charge that the defect held. A relaxation stops, often at its first step in the second functional, once it is predicted to gain under 4 meV more in the first or 8 meV in the second, and that gain is counted. One that runs out of steps may have up to 50 meV left. The size correction (after Kumagai and Oba) uses a static permittivity of 18.7.", "Aligned by the mean electrostatic potential, HSE06's valence-band top lies 0.06 eV below r²SCAN's, and its conduction-band bottom 0.12 eV above r²SCAN's, whose gap is 0.76 eV with the supercell's settings. These values leave out spin–orbit coupling, which narrows the ground state's gap by 0.16 eV. Unless it is said below, a deep level stays put while those edges move, so its depth changes by that edge's shift.", "The level (0/−1) isn't given: a further hole may well be held like the one before it, but this method can't show how deeply. It isn't known whether the defect can turn positive. At a charge of −1 and −3 the hole has a wide orbital made of the band's own states, so that hole's energy is counted from the valence-band top, and moves with it from r²SCAN to HSE06.", "At a charge of −1, with one unpaired electron and 64% of the atoms' spin on four Sc and one Pt, it has 3 Sc at 2.10 Å and 1 Pt at 2.77 Å, where Sb had 4 Pt at 2.75 Å and 6 Sc at 3.18 Å (of which 3 Sc are now 4.09 to 4.20 Å away and 3 Pt are now 2.98 to 4.24 Å away), and lies 1.4 Å off the site. At a charge of −2, it has 3 Sc at 2.06 Å and 1 Pt at 2.85 Å, where Sb had 4 Pt at 2.75 Å and 6 Sc at 3.18 Å (of which 3 Sc are now 4.16 to 4.25 Å away and 3 Pt are now 2.99 to 4.27 Å away), and lies 1.5 Å off the site. At a charge of −3, with one unpaired electron and 43% of the atoms' spin on three Sc, it has 3 Sc at 1.92 to 2.12 Å and 1 Pt at 2.16 Å, where Sb had 4 Pt at 2.75 Å and 6 Sc at 3.18 Å (of which 3 Sc are now 3.64 to 4.48 Å away and 3 Pt are now 3.31 to 4.00 Å away), and lies 1.5 Å off the site, and one Sc atom has moved 2.3 Å towards the defect's site. At a charge of −4, it has 3 Sc at 1.91 to 2.12 Å and 1 Pt at 2.15 Å, where Sb had 4 Pt at 2.75 Å and 6 Sc at 3.18 Å (of which 3 Sc are now 3.60 to 4.45 Å away and 3 Pt are now 3.32 to 3.99 Å away), and lies 1.5 Å off the site, and one Sc atom has moved 2.3 Å towards the defect's site.", "The following capture's numbers are only for information, and aren't settled, since a carrier has a wide orbital, which so small a cell confines. At a charge of −2 the defect can capture an electron from the conduction-band bottom, which frees 0.48 eV. The atoms then rearrange, by 13.6 amu^½ Å in mass-weighted distance, and give 0.51 eV to phonons, which is more than that, so it gives off no light. Of that relaxation, 0.10 eV is the correction for the cell's size, mostly for the ions' polarisation beyond it. The motion and its forces are only those within the cell. An atom moves by 1.5 Å or more, so that distance is too long if a like site lies nearer. By the forces that set off that motion, the phonons' mean energy is 17 meV, and so the Huang–Rhys factor is 30. The two states' parabolas cross 0.00 eV up, which is the classical barrier to capture without light. Any error in HSE06's gap passes into these energies.", "These further numbers aren't settled. By r²SCAN's own states, at +2, +1, 0, −1, −2, −3 and −4, (0/−1) lies 0.09 eV inside the valence band. A carrier in a wide orbital is counted from its band edge there, and moves with it from r²SCAN to HSE06. The energy of so spread a hole depends on the cell. At its one k-point, the perfect crystal's highest filled level lies 0.48 eV below the valence-band top.", "These numbers aren't settled, and are only for information. With the Fermi level at the valence-band top, the formation energy came out at 5.45 eV or less at a charge of 0. A bound isn't a run's energy, but that of the next charge with a weakly bound carrier added.", "With the Fermi level at the valence-band top, the formation energy is 6.97 eV at a charge of +2 and 6.33 eV at +1. By these runs those charges are never stable, and in a larger cell the defect may not keep them.", "The size correction reaches 2.0 eV, so the energy at a charge of −4 is less sure. The charges −2 and −3 are stable by 0.10 eV at most, which is within this method's error, so they may not all be stable. An electron that might trap itself beside it wasn't sought. Only the nearest neighbours are listed, so longer bonds may be left out.", "The remaining notes are on the crystal's structure and ground state.", "Without spin–orbit coupling, a narrow gap in r²SCAN of a compound of Sb, Te, Hg or Tl can be too wide as well as too narrow."]}, "run_times": {"this_property": ["Our DFT code, r²SCAN single point (3 atoms, 5×5×5 k-mesh): 4 s on 4 vCPUs (Intel Xeon).", "Our DFT code, HSE06 single point (3 atoms, 6×6×6 k-mesh): 6 s on 16 vCPUs (AMD EPYC).", "Our DFT code, r²SCAN single point with band energies (3 atoms, 7×7×7 k-mesh, bands at 4 k-points): 6 s on 4 vCPUs (AMD EPYC).", "Our DFT code, r²SCAN DFPT Γ-point phonons, permittivity and Born charges with their ground state (3 atoms, 7×7×7 k-mesh, further k-points of its own for the field's response): 21 s on 4 vCPUs (Intel Xeon).", "pydefect, finite-size charge corrections, 33 runs: 1 to 3 s each on 4 vCPUs (AMD EPYC), summing to 78 s.", "Its runs, timed or not, include those on the perfect crystal, and any on an element, but not those behind its hull of competing phases."]}}